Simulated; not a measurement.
{"material": "I4₁/amd Zr₉S₂(110) on Fm-3m PrH₂(110)", "family": "joints between two conductors", "design": {"substrate": "PrH2", "film": "Zr9S2", "fit": 1}, "method": "One abrupt interface between two stoichiometric slabs in vacuum, at 0 K, with the film strained to the substrate. Indices are on the axes of each space group's standard setting. Each crystal was relaxed beforehand in r²SCAN+rVV10 in VASP. The learned potential PET-MAD ranked its faces and endings, and with D3 chose the arrangement, and but for magnetic metals and some other magnets set the film's thinning and inner displacements and each slab's far face, which DFT holds as they are. r²SCAN+rVV10 in our DFT code (PAW, 480 eV, dipole correction) relaxed up to 6 Å on each side of the interface, and the same atoms of each slab alone, for up to three pairs of endings. The values are those of the pair with the highest work of separation less the cost of its two cuts, which is the potential's less what the bare slabs gain in DFT.", "check_against_measurements": {"summary": "The works were compared with published values for 30 pairs. The 6 pairs of solid elements, whose values rest on estimated surface energies, were 0.27 J/m² off (root mean square), but the 24 of a metal on a carbide, nitride or boride, mostly measured as liquid drops and then raised by 28% (the median by which the solid metals' calculated surface energies exceed their liquids' measured surface tensions), were 1.3 J/m² too high on average, and their differences hardly beat predicting none (1.15 against 1.26 J/m²). The work functions of 41 faces, nearly all of elements, were 0.31 eV off, and 0.11 eV too low on average. Works between other compounds, and the distance, are unchecked. About a fifth of the library was added after this comparison: most of its magnets, ordered alloys and semimetals, every crystal of over 24 atoms, and those with Pr, Nd or a noble gas.", "properties": {"work of separation": {"bar": "missed, with an error in a change of 1.18 J/m², against a bar of 0.45 and 1.44 for predicting no change", "least_change_taken_as_resolved": "1.45 J/m²"}, "contact potential": {"bar": "missed, with an error in a change of 0.41 eV, against a bar of 0.30 and 0.82 for predicting no change", "least_change_taken_as_resolved": "0.45 eV"}}}, "warnings": ["The 4f electrons of Pr are held in the core, as for a trivalent atom, by pslibrary's PAW files with an added f projector that was set by agreement with VASP.", "Only those faces of Zr₉S₂ that have small cells were tried, so it may have one of lower energy.", "Nothing tests how far the two crystals would react in time, or whether this interface could be grown. Other faces, endings or oxygen contents can give very different values."], "substrate": {"formula": "PrH2", "space_group": "Fm-3m", "lattice_lengths_A": [5.542, 5.542, 5.542], "face": "(110)", "cells_in_the_ending": 1, "outer_planes_before_relaxing": "PrH₂, PrH₂ at 2.0 Å", "on_the_relaxed_bare_face": "each element's outermost atom lies at a depth of 0.0 Å for H and 0.2 Å for Pr", "bare_work_function_eV": 1.86}, "film": {"formula": "Zr9S2", "space_group": "I4_1/amd", "lattice_lengths_A": [9.785, 9.785, 19.189], "face": "(110)", "cells_in_the_ending": 1, "outer_planes_before_relaxing": "Zr₄, Zr₂ at 0.5 Å, Zr₂ at 0.9 Å, Zr₄ at 1.3 Å", "on_the_relaxed_bare_face": "each element's outermost atom lies at a depth of 0.0 Å for Zr and 2.1 Å for S", "note": "The lattice lengths are the unstrained crystal's, and the bare levels the strained film's.", "bare_work_function_eV": 3.51}, "fit": "1 cell of Zr₉S₂(110) on 6 of PrH₂(110), with [1-11] along [1-1-4], in 130.3 Å² and 196 atoms; the film is strained by +0.0% and −1.9% in the plane and +0.8% along its normal", "values": {"work_of_separation_J_per_m2": 2.09, "shortest_distance_across_A": 2.04, "contact_potential_eV": 1.65}, "standard_errors": {}, "definitions": {"work_of_separation_J_per_m2": "The energy to part the interface into two relaxed slabs, with the film still strained.", "shortest_distance_across_A": "The shortest distance between an atom of the substrate and one of the film.", "contact_potential_eV": "The film's work function less the substrate's, on the bare faces that join."}, "search": ["the learned potential PET-MAD, with D3's dispersion, relaxed 48 placings of 3 pairs of endings, and has a work of separation of 2.17 J/m² for this one", "PrH₂ ends, before relaxing and in one cell of its face, in PrH₂, PrH₂ at 2.0 Å", "Zr₉S₂ ends, before relaxing and in one cell of its face, in Zr₄, Zr₂ at 0.5 Å, Zr₂ at 0.9 Å, Zr₄ at 1.3 Å", "the potential has no spin, and was given La in place of Pr"], "other_endings": ["in the same DFT with Zr₉S₂ ending in Zr₂S, Zr₂S₂ at 0.5 Å, Zr₂S at 0.9 Å, Zr₄ at 1.6 Å, which ranks 0.30 J/m² behind: contact potential +1.34 eV and work of separation 1.79 J/m², with a bare work function of 3.20 eV for Zr₉S₂ and Zr–H nearest across (its joined cell's furthest atom, of H, moved 2.58 Å; less sure, for a rearranged joined cell)", "in the same DFT with Zr₉S₂ ending in Zr₂, Zr₄ at 0.8 Å, Zr₂S at 1.5 Å, Zr₂S₂ at 1.9 Å, which ranks 0.36 J/m² behind: contact potential +1.67 eV and work of separation 1.69 J/m², with a bare work function of 3.53 eV for Zr₉S₂ and Zr–H nearest across (its joined cell's furthest atom, of Zr, moved 0.95 Å)"], "bonding": "shortest distance across 2.04 Å (Zr–H, the film's atom first); contacts within 1.17 times their covalent radii and 0.7 Å of both atoms' shortest: Zr–H 9.2 per nm² at 2.04–2.26 Å, Zr–Pr 4.6 per nm² at 3.27–3.75 Å", "structure": {"cell_A": [[3.918, 11.083, 0.0], [-11.755, 0.0, 0.0], [0.0, 0.0, 38.4]], "symbols": "Pr H H Pr H H Pr H H Pr H H Pr H H Pr H H Pr H H Pr H H Pr H H Pr H H Pr H H Pr H H Pr H H Pr H H Pr H H Pr H H Pr H H Pr H H Pr H H Pr H H Pr H H Pr H H Pr H H Pr H H Pr H H Pr H H Pr H H Pr H H Pr H H Pr H H Pr H H Pr H H Pr H H Pr H H Pr H H Pr H H Zr Zr S Zr Zr S S S Zr Zr Zr Zr Zr Zr Zr Zr Zr Zr Zr Zr Zr Zr Zr Zr S Zr Zr S S S Zr Zr Zr Zr Zr Zr Zr Zr Zr Zr Zr Zr Zr Zr Zr Zr S Zr Zr S S S Zr Zr Zr Zr Zr Zr Zr Zr Zr Zr Zr Zr Zr Zr Zr Zr S Zr Zr S S S Zr Zr Zr Zr Zr Zr Zr Zr Zr Zr Zr Zr Zr Zr", "substrate_atoms": 108, "positions_from_the_learned_potential_A": [[-5.88, 2.78, 7.04], [-3.92, 4.1, 6.81], [-7.84, 1.44, 6.8], [-7.84, 0.0, 8.83], [-5.89, 1.39, 8.87], [-5.88, 4.15, 8.86], [-5.88, 2.77, 10.88], [-7.84, 4.19, 10.88], [-3.92, 1.35, 10.87], [-7.83, 0.01, 12.86], [-5.86, 1.42, 12.93], [-5.86, 4.13, 12.89], [-5.8, 2.8, 14.98], [-7.81, 4.13, 14.84], [-7.82, 1.5, 14.75], [-7.85, 0.07, 16.65], [-5.82, 1.07, 16.41], [-5.6, 4.22, 16.95], [-5.88, 8.32, 7.04], [-3.92, 9.64, 6.81], [-7.84, 6.98, 6.8], [-7.84, 5.54, 8.83], [-5.89, 6.94, 8.87], [-5.88, 9.69, 8.86], [-5.88, 8.31, 10.88], [-7.84, 9.73, 10.88], [-3.92, 6.9, 10.87], [-7.83, 5.53, 12.86], [-5.88, 6.92, 12.84], [-5.88, 9.72, 12.83], [-5.88, 8.34, 14.81], [-7.88, 9.68, 14.77], [-7.83, 6.95, 14.77], [-7.59, 5.59, 16.77], [-5.77, 7.24, 16.94], [-5.95, 9.75, 16.7], [-1.96, 2.78, 7.04], [-0.0, 4.1, 6.81], [-3.92, 1.44, 6.8], [-3.92, 0.0, 8.83], [-1.97, 1.39, 8.87], [-1.97, 4.15, 8.86], [-1.96, 2.77, 10.88], [-3.92, 4.19, 10.88], [-0.0, 1.35, 10.87], [0.0, 11.06, 12.91], [-1.98, 1.4, 12.89], [-1.97, 4.13, 12.89], [-2.01, 2.76, 14.92], [-3.89, 4.27, 14.97], [-3.91, 1.31, 14.93], [-0.12, 10.94, 17.18], [-2.19, 1.39, 16.9], [-2.16, 3.86, 17.1], [-1.96, 8.32, 7.04], [-0.0, 9.64, 6.81], [-3.92, 6.98, 6.8], [-3.92, 5.54, 8.83], [-1.97, 6.94, 8.87], [-1.97, 9.69, 8.86], [-1.96, 8.31, 10.88], [-3.92, 9.73, 10.88], [-0.0, 6.9, 10.87], [-3.9, 5.56, 12.92], [-1.96, 6.99, 12.96], [-1.96, 9.65, 12.95], [-1.94, 8.3, 15.07], [-3.9, 9.68, 14.79], [-3.9, 6.95, 14.94], [-3.78, 5.83, 17.19], [-1.68, 7.1, 17.29], [-2.2, 9.6, 17.26], [-9.79, 2.78, 7.04], [-7.84, 4.1, 6.81], [-0.0, 1.44, 6.8], [-0.0, 0.0, 8.83], [-9.8, 1.39, 8.87], [-9.8, 4.15, 8.86], [-9.8, 2.77, 10.88], [-0.01, 4.19, 10.88], [-7.84, 1.35, 10.87], [-0.01, 0.01, 12.86], [-9.8, 1.45, 12.94], [-9.8, 4.11, 12.93], [-9.79, 2.79, 15.0], [-0.02, 4.08, 14.79], [-0.01, 1.43, 14.8], [3.74, 11.08, 16.76], [-9.91, 1.29, 16.95], [-9.72, 4.37, 16.98], [1.96, 8.32, 7.04], [-7.84, 9.64, 6.81], [-0.0, 6.98, 6.8], [-0.0, 5.54, 8.83], [1.95, 6.94, 8.87], [1.95, 9.69, 8.86], [1.96, 8.31, 10.88], [-0.01, 9.73, 10.88], [-7.84, 6.9, 10.87], [-0.01, 5.54, 12.88], [1.95, 6.92, 12.86], [1.95, 9.67, 12.9], [1.95, 8.26, 14.88], [-0.02, 9.71, 14.96], [-0.01, 6.88, 14.89], [-0.2, 5.35, 16.77], [1.97, 6.76, 17.1], [1.85, 9.5, 16.9], [0.04, 10.16, 31.6], [-3.82, 6.85, 31.6], [-9.72, 2.96, 31.56], [-5.63, 1.55, 31.18], [-2.07, 4.37, 31.19], [2.39, 11.05, 31.4], [-6.18, 5.96, 31.4], [-1.89, 8.51, 31.03], [-7.49, 3.85, 30.8], [-0.21, 2.09, 30.8], [-7.1, 10.07, 30.18], [-8.44, 6.94, 30.18], [0.24, 7.39, 29.97], [-4.02, 9.63, 29.97], [-4.56, 4.37, 29.79], [-3.14, 1.56, 29.79], [-9.12, 1.46, 29.45], [1.41, 4.47, 29.46], [1.85, 9.76, 29.0], [-5.64, 7.26, 29.01], [-2.5, 6.83, 28.91], [-1.28, 10.18, 28.91], [-6.09, 1.98, 28.36], [-1.61, 3.95, 28.35], [-7.77, 8.5, 28.13], [-7.71, 4.46, 27.91], [0.0, 1.46, 27.92], [-0.13, 5.98, 27.83], [-3.66, 11.03, 27.82], [-3.85, 2.96, 27.54], [2.28, 6.76, 27.36], [-6.06, 10.25, 27.36], [-3.63, 8.48, 26.79], [-0.16, 8.53, 26.79], [-3.42, 0.53, 26.63], [-4.27, 5.4, 26.63], [0.91, 4.02, 26.32], [-8.61, 1.91, 26.32], [-6.65, 7.45, 25.9], [2.87, 9.55, 25.89], [-2.3, 10.96, 25.57], [-1.47, 6.06, 25.57], [-2.12, 2.99, 25.4], [-5.58, 2.94, 25.4], [-8.06, 4.73, 24.85], [0.35, 1.19, 24.86], [-1.89, 8.51, 24.66], [1.87, 7.0, 24.37], [-5.66, 10.0, 24.37], [-5.64, 5.47, 24.36], [-2.07, 0.45, 24.36], [-9.73, 2.96, 24.06], [0.34, 9.5, 23.84], [-4.12, 7.51, 23.84], [-3.27, 4.59, 23.35], [-4.45, 1.32, 23.32], [-7.55, 1.72, 23.2], [-0.15, 4.19, 23.21], [3.39, 9.93, 22.84], [-7.18, 7.09, 22.85], [-1.33, 7.08, 22.41], [-2.44, 9.91, 22.37], [-6.01, 4.12, 22.1], [-1.72, 1.78, 22.07], [-10.34, 1.34, 21.97], [-9.13, 4.58, 21.97], [1.71, 7.56, 21.41], [-5.52, 9.46, 21.39], [-3.85, 2.95, 21.15], [0.21, 9.97, 20.65], [-3.96, 7.05, 20.65], [-7.93, 0.45, 20.92], [0.24, 5.49, 20.94], [-7.78, 8.51, 20.58], [-5.5, 1.18, 20.33], [-2.2, 4.76, 20.42], [0.23, 2.97, 19.94], [-7.93, 2.99, 19.88], [-7.15, 6.05, 19.96], [3.36, 10.97, 19.94], [-3.07, 9.59, 19.23], [-0.85, 7.4, 19.28], [-2.47, 2.39, 18.71], [-5.21, 3.74, 18.94], [1.86, 5.26, 18.92], [-9.62, 0.71, 18.96], [-6.1, 8.68, 18.44], [2.26, 8.27, 18.51]], "relaxed_positions_A": [[-5.88, 2.78, 7.04], [-3.92, 4.1, 6.81], [-7.84, 1.44, 6.8], [-7.84, 0.0, 8.83], [-5.89, 1.39, 8.87], [-5.88, 4.15, 8.86], [-5.88, 2.77, 10.88], [-7.84, 4.19, 10.88], [-3.92, 1.35, 10.87], [-7.83, 0.02, 12.8], [-5.86, 1.42, 12.87], [-5.85, 4.15, 12.83], [-5.78, 2.81, 14.87], [-7.8, 4.12, 14.78], [-7.81, 1.53, 14.67], [-7.76, 0.02, 16.42], [-5.83, 1.18, 16.45], [-5.64, 4.28, 16.82], [-5.88, 8.32, 7.04], [-3.92, 9.64, 6.81], [-7.84, 6.98, 6.8], [-7.84, 5.54, 8.83], [-5.89, 6.94, 8.87], [-5.88, 9.69, 8.86], [-5.88, 8.31, 10.88], [-7.84, 9.73, 10.88], [-3.92, 6.9, 10.87], [-7.83, 5.52, 12.8], [-5.87, 6.91, 12.79], [-5.88, 9.73, 12.77], [-5.9, 8.33, 14.71], [-7.88, 9.66, 14.66], [-7.85, 6.97, 14.67], [-7.58, 5.62, 16.57], [-5.79, 7.23, 16.78], [-5.97, 9.77, 16.56], [-1.96, 2.78, 7.04], [-0.0, 4.1, 6.81], [-3.92, 1.44, 6.8], [-3.92, 0.0, 8.83], [-1.97, 1.39, 8.87], [-1.97, 4.15, 8.86], [-1.96, 2.77, 10.88], [-3.92, 4.19, 10.88], [-0.0, 1.35, 10.87], [-0.02, 11.06, 12.88], [-1.99, 1.38, 12.82], [-1.97, 4.14, 12.83], [-2.04, 2.74, 14.78], [-3.89, 4.25, 14.9], [-3.93, 1.32, 14.87], [-0.1, 10.95, 16.99], [-2.14, 1.37, 16.75], [-2.13, 3.86, 16.93], [-1.96, 8.32, 7.04], [-0.0, 9.64, 6.81], [-3.92, 6.98, 6.8], [-3.92, 5.54, 8.83], [-1.97, 6.94, 8.87], [-1.97, 9.69, 8.86], [-1.96, 8.31, 10.88], [-3.92, 9.73, 10.88], [-0.0, 6.9, 10.87], [-3.9, 5.55, 12.9], [-1.95, 6.96, 12.86], [-1.97, 9.66, 12.86], [-1.94, 8.29, 14.86], [-3.91, 9.61, 14.66], [-3.91, 6.98, 14.84], [-3.8, 5.84, 16.98], [-1.68, 7.06, 17.01], [-2.14, 9.56, 17.11], [-9.79, 2.78, 7.04], [-7.84, 4.1, 6.81], [-0.0, 1.44, 6.8], [-0.0, 0.0, 8.83], [-9.8, 1.39, 8.87], [-9.8, 4.15, 8.86], [-9.8, 2.77, 10.88], [-0.01, 4.19, 10.88], [-7.84, 1.35, 10.87], [-0.01, 0.02, 12.8], [-9.8, 1.43, 12.86], [-9.79, 4.13, 12.86], [-9.79, 2.79, 14.85], [-0.03, 4.02, 14.69], [-0.02, 1.46, 14.71], [3.73, 11.08, 16.56], [-9.83, 1.18, 16.73], [-9.72, 4.44, 16.83], [1.96, 8.32, 7.04], [-7.84, 9.64, 6.81], [-0.0, 6.98, 6.8], [-0.0, 5.54, 8.83], [1.95, 6.94, 8.87], [1.95, 9.69, 8.86], [1.96, 8.31, 10.88], [-0.01, 9.73, 10.88], [-7.84, 6.9, 10.87], [-0.01, 5.53, 12.81], [1.95, 6.9, 12.8], [1.95, 9.68, 12.84], [1.94, 8.27, 14.76], [-0.02, 9.68, 14.88], [0.01, 6.88, 14.8], [-0.23, 5.33, 16.55], [1.99, 6.76, 16.98], [1.89, 9.54, 16.72], [0.02, 10.21, 31.47], [-3.84, 6.9, 31.47], [-9.74, 3.01, 31.43], [-5.64, 1.59, 31.05], [-2.09, 4.42, 31.06], [2.38, 11.1, 31.27], [-6.19, 6.01, 31.27], [-1.91, 8.55, 30.89], [-7.51, 3.89, 30.67], [-0.23, 2.13, 30.67], [-7.11, 10.12, 30.05], [-8.45, 6.99, 30.05], [0.22, 7.44, 29.84], [-4.03, 9.67, 29.84], [-4.58, 4.42, 29.66], [-3.16, 1.6, 29.66], [-9.13, 1.51, 29.32], [1.4, 4.52, 29.33], [1.84, 9.8, 28.87], [-5.65, 7.3, 28.87], [-2.52, 6.88, 28.78], [-1.3, 10.23, 28.78], [-6.11, 2.03, 28.23], [-1.63, 3.99, 28.22], [-7.79, 8.55, 28.0], [-7.73, 4.51, 27.78], [-0.01, 1.51, 27.79], [-0.14, 6.03, 27.7], [-3.67, 11.07, 27.69], [-3.87, 3.01, 27.41], [2.26, 6.81, 27.23], [-6.08, 10.29, 27.23], [-3.64, 8.53, 26.66], [-0.17, 8.58, 26.66], [-3.43, 0.58, 26.5], [-4.29, 5.45, 26.5], [0.89, 4.07, 26.19], [-8.63, 1.96, 26.19], [-6.66, 7.5, 25.77], [2.85, 9.6, 25.76], [-2.32, 11.0, 25.44], [-1.49, 6.1, 25.44], [-2.13, 3.04, 25.26], [-5.6, 2.99, 25.27], [-8.07, 4.77, 24.72], [0.33, 1.24, 24.73], [-1.91, 8.55, 24.52], [1.86, 7.05, 24.24], [-5.67, 10.05, 24.24], [-5.65, 5.52, 24.23], [-2.09, 0.5, 24.23], [-9.75, 3.01, 23.93], [0.34, 9.54, 23.67], [-4.15, 7.56, 23.68], [-3.28, 4.65, 23.18], [-4.46, 1.37, 23.17], [-7.57, 1.77, 23.05], [-0.18, 4.24, 23.04], [3.4, 9.97, 22.76], [-7.22, 7.15, 22.77], [-1.39, 7.15, 22.22], [-2.44, 9.98, 22.24], [-6.03, 4.18, 21.97], [-1.72, 1.83, 21.93], [-10.35, 1.39, 21.84], [-9.16, 4.64, 21.85], [1.68, 7.64, 21.27], [-5.51, 9.5, 21.26], [-3.87, 3.01, 21.03], [0.2, 10.07, 20.44], [-4.04, 6.98, 20.47], [-7.94, 0.49, 20.77], [0.22, 5.57, 20.78], [-7.78, 8.55, 20.49], [-5.49, 1.21, 20.15], [-2.22, 4.81, 20.2], [0.25, 3.03, 19.8], [-8.0, 3.01, 19.75], [-7.21, 6.11, 19.85], [3.41, 10.98, 19.82], [-3.06, 9.6, 19.13], [-0.85, 7.46, 19.03], [-2.43, 2.39, 18.52], [-5.25, 3.8, 18.8], [1.84, 5.37, 18.76], [-9.62, 0.74, 18.8], [-6.14, 8.7, 18.29], [2.34, 8.31, 18.34]], "largest_force_eV_per_A": 0.058}, "run_times": ["structure search with the learned potential PET-MAD and D3 (196 atoms): 481 s on 16 vCPUs (Intel Xeon).", "r²SCAN+rVV10 relaxation of a slab in our DFT code, 9 runs (88 to 196 atoms): 174 to 3,528 s each on 16 vCPUs (Intel Xeon).", "r²SCAN+rVV10 single point of a slab in our DFT code, 3 runs (196 atoms): 186 to 456 s each on 60 vCPUs (AMD EPYC, Intel Xeon).", "r²SCAN+rVV10 single point of a slab in our DFT code, 4 runs (88 to 108 atoms): 148 to 445 s each on 16 vCPUs (Intel Xeon)."]}